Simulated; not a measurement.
{"formula": "ZrCo6Ge6", "space_group": "P6/mmm", "property": "vacancy", "of": {"defect": "Co vacancy", "charge": 0}, "method": {"name": "r²SCAN supercell, relaxed in a fixed cell", "program": "dft", "known_error": "In 25 pure metals the vacancy's energy was 0.3 eV from the measured one on average and up to 1.1 eV off; no alloy or metallic compound was checked, and of magnetic compounds only two oxides, whose O vacancies were 0.3 and 0.9 eV too high."}, "notes": ["The remaining notes are on the crystal's structure and ground state.", "r²SCAN puts the magnetic metals Cr, Fe and Co too low in energy beside many of their compounds, so one that has been made can seem unstable, most of all where that element is among its competing phases."], "structure": {"cell": {"a": 5.021, "c": 7.684}, "sites": [["Zr", "1a", 0, 0, 0], ["Co", "6i", 0.5, 0, 0.2504], ["Ge", "2c", "1/3", "2/3", 0], ["Ge", "2d", "1/3", "2/3", 0.5], ["Ge", "2e", 0, 0, 0.3404]], "relaxed_in": "r²SCAN", "starting_structure": "a measured one from the Crystallography Open Database"}, "values": {"formation_energy_with_its_atom_put_in_its_element_eV": null, "element_as": null, "change_of_net_moment_muB": null}, "ground_state": {"method": "r²SCAN", "program": "dft", "energy_above_hull_meV_per_atom": 60, "magnetic_order": "none"}, "notes_on_the_results": {"notes": ["Its energy isn't settled. It changes the moments of atoms over 5.0 Å away by up to 0.6 μB, so either its own holes or electrons have settled far from it, or the whole supercell has turned magnetic. In a supercell of 104 atoms that repeats every 10.0 Å, the calculation gave 0.62 eV for the vacancy, against ferromagnetic fcc Co (space group Fm-3m, lower in r²SCAN than its usual form). The cell's net moment changed by 3.32 μB. A lone vacancy's energy in this crystal may be very different, so nothing here counts as a value. A learned potential (PET-OMat) finds the crystal itself ready to distort, which may be its own error, so DFT started from the undistorted crystal. Other minima weren't looked for, and one may be lower."]}, "run_times": {"this_property": ["The learned potential PET-OMat, relaxations of a supercell with a vacancy (103 atoms, 1 defect position): 52 s on 16 vCPUs (Intel Xeon).", "r²SCAN relaxation in a fixed cell, 3 runs (18 k-points): from 1.9 min (104 atoms, 4 steps) to 19 min (103 atoms, spin-polarised, 11 steps) on 16 vCPUs (AMD EPYC), summing to 24 min.", "r²SCAN single point, 5 runs: from 14 s (13 atoms, 1,152 k-points) to 47 min (103 atoms, 144 k-points, spin-polarised) on 16 vCPUs (AMD EPYC), summing to 90 min.", "r²SCAN single point (13 atoms, 144 k-points): 12 s on 4 vCPUs (AMD EPYC).", "Together these used 31 vCPU-hours.", "Its runs, timed or not, include those on the perfect crystal, but not any shared ones behind its element's energy."]}}